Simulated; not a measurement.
{"formula": "Ca5(BO3)3F", "space_group": "Cm", "property": "elastic stiffness", "method": {"name": "r²SCAN, from the stresses under strains of about 1% with the atoms relaxed, at 0 K", "program": "dft", "known_error": "In our tests of r²SCAN on semiconductors and insulators without moments, the bulk modulus was typically 6% from the measured one (167 crystals), and the shear modulus 4%, mostly too high (57)."}, "notes": ["The constants are the independent ones, in Voigt's notation, with x along a and y in the plane of a and b.", "The first three moduli are a polycrystal's, as Hill's means of Reuss's and Voigt's bounds, and they give the sound speeds and the Debye temperature. The hydrostatic bulk modulus is a single crystal's, in the limit of zero pressure. The minimum conductivity is Cahill's estimate of what vibrations alone would carry in the same solid fully disordered, at high temperature, and isn't the crystal's.", "An elastically stable crystal can still have unstable vibrations.", "The remaining notes are on the crystal's structure and ground state.", "The gap in r²SCAN is typically 20 to 30% too narrow, by our tests."], "structure": {"cell": {"a": 8.122, "b": 16.041, "c": 3.534, "beta": 100.77}, "sites": [["Ca", "2a", 0, 0, 0], ["Ca", "4b", 0.112, 0.3824, 0.2933], ["Ca", "4b", 0.235, 0.1783, 0.6357], ["B", "2a", 0.3542, 0, 0.6758], ["B", "4b", 0.4194, 0.304, 0.0495], ["O", "2a", 0.1822, 0, 0.5869], ["O", "4b", 0.0569, 0.1453, 0.06], ["O", "4b", 0.2639, 0.3272, 0.8476], ["O", "4b", 0.4321, 0.2282, 0.2368], ["O", "4b", 0.4413, 0.0742, 0.7212], ["F", "2a", 0.7952, 0, 0.3928]], "relaxed_in": "r²SCAN", "starting_structure": "a measured one from the Crystallography Open Database"}, "values": {"bulk_modulus_GPa": 96.1, "shear_modulus_GPa": 36.6, "young_modulus_GPa": 97.3, "poisson_ratio": 0.33, "elastically_stable": true, "elastic_constants_GPa": {"C11": 161, "C12": 66.1, "C13": 76.4, "C22": 162, "C23": 55.9, "C33": 147, "C44": 17.7, "C55": 38.7, "C66": 52.0, "C15": 2.8, "C25": -2.0, "C35": 4.1, "C46": 5.8}, "density_g_per_cm3": 2.91, "hydrostatic_bulk_modulus_GPa": 95.8, "bulk_modulus_bounds_GPa": [95.8, 96.3], "shear_modulus_bounds_GPa": [33.3, 39.8], "universal_anisotropy_index": 0.98, "bulk_over_shear_modulus": 2.63, "young_moduli_along_x_y_z_GPa": [111, 129, 106], "linear_compressibilities_along_x_y_z_per_TPa": [2.87, 3.64, 3.93], "longitudinal_sound_speed_km_per_s": 7.06, "transverse_sound_speed_km_per_s": 3.55, "mean_sound_speed_km_per_s": 3.98, "debye_temperature_K": 509, "minimum_lattice_thermal_conductivity_W_per_m_K": 1.5}, "ground_state": {"method": "r²SCAN", "program": "dft", "energy_above_hull_meV_per_atom": 4, "magnetic_order": "none"}, "run_times": {"this_property": ["r²SCAN relaxation in a fixed cell for the elastic constants, 5 runs (18 atoms, 81 k-points): from 46 s (4 steps) to 92 s (1 step) on 4 vCPUs, summing to 5.0 min.", "r²SCAN relaxation in a fixed cell for the elastic constants, 2 runs (18 atoms, 81 k-points): 18 s (5 steps) and 19 s (6 steps) on 16 vCPUs (AMD EPYC).", "r²SCAN relaxation in a fixed cell for the elastic constants, 2 runs (18 atoms, 81 k-points): 4 s (5 steps) and 4 s (7 steps) on one H100 GPU.", "Together these used 30 vCPU-minutes and 8 s of an H100."]}}